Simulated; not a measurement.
{"material": "amorphous La₀.₈Sr₀.₂O₁.₄ on 4H-SiC", "family": "amorphous insulators on GaN and silicon carbide", "design": {"channel": "4H-SiC", "host": "La", "guest": "Sr", "share": 0.2, "nitrogen": 0}, "what": "one periodic stack of amorphous La₀.₈Sr₀.₂O₁.₄ and 4H-SiC(0001), with two interfaces", "formula": "La28Sr7C120H24O61Si120", "method": "Quenched from the melt with the learned potential PET-MAD, and partly relaxed in r²SCAN with the channel's inner planes held. The barriers use this stack's line-up, HSE06 edges for the channel, and dielectric-dependent PBE0 edges for the vibrating glass. The channel is two mirrored halves, whose backs are capped with hydrogen and face each other across a gap.", "check_against_measurements": {"summary": "Barriers for holes were compared with 18 photoemission values from three groups, mostly of simple oxides on GaN. A change of insulator within one group's values was 0.63 eV off, against 1.03 eV for predicting no change, but among the metal oxides alone it was hardly better than predicting no change. Barriers for electrons failed the same check (1.6 eV off, no better than no change), and oxynitrides, the interface's own dipole and the other properties are unchecked.", "properties": {"barrier for holes": {"bar": "missed, with an error in a change of 0.63 eV, where 0.5 was allowed and predicting no change gives 1.03", "least_change_taken_as_resolved": "0.65 eV"}}, "failed": {"barrier for electrons": "an error in a change of 1.63 eV, against a bar of 0.50 and 1.60 for predicting no change"}}, "known_limit": "Against 12 measured cases on GaN and SiC, ten of this method's conduction edges were within about 0.8 eV, as often high as low. MgO's was about 3 eV too low, and that of an oxide of Al and Ti 1.5 eV too high. So a change in the barrier for electrons between insulators was no better than predicting none.", "caveats": ["By our own rule, a cell is partly crystallised if its cations' strongest Bragg peak is over half a perfect crystal's. Glassy ones have 0.15 to 0.4 of it, and some lie between.", "The hybrid's gaps of these glasses can miss those of real films by about 2 eV either way. Silica's is 9.9 eV against a measured 8.9 (Afanas'ev and Stesmans, 2000), and MgO's barriers on GaN are 2.3 eV for holes and 0.1 for electrons, against a measured 1.2 and 2.8 (Supardan and colleagues, 2019)."], "caution": "Some of these results are doubtful; see the notes after them.", "quench_ps": 13.8, "partly_crystallised": false, "strongest_bragg_peak_of_the_cations": 0.393, "barriers_ev": {"electrons": -1.084, "holes": 2.878}, "r2scan_gap_at_one_k_point_ev": 1.048, "largest_force_left_ev_angstrom": 0.041, "structure_from_learned_potential": {"lattice_angstrom": [[9.228, 5.328, 0.0], [-9.228, 5.328, 0.0], [0.0, 0.0, 47.638]], "sites_fractional": [["Si", 0.9966, 0.4993, 0.5741], ["Si", 0.1664, 0.8391, 0.5759], ["Si", 0.9994, 0.0038, 0.5759], ["Si", 0.1646, 0.3357, 0.5746], ["Si", 0.3364, 0.6669, 0.5752], ["Si", 0.3331, 0.1796, 0.5751], ["Si", 0.5075, 0.5051, 0.5737], ["Si", 0.6696, 0.8336, 0.5759], ["Si", 0.4975, 0.9988, 0.576], ["Si", 0.6596, 0.3283, 0.5747], ["Si", 0.8331, 0.6633, 0.5764], ["Si", 0.828, 0.1661, 0.5758], ["C", 0.1679, 0.67, 0.563], ["C", 0.333, 0.0062, 0.5633], ["C", 0.1637, 0.1691, 0.5617], ["C", 0.3348, 0.5005, 0.5619], ["C", 0.5011, 0.8338, 0.5625], ["C", 0.5001, 0.3366, 0.5608], ["C", 0.6719, 0.6703, 0.5616], ["C", 0.833, 0.0021, 0.5624], ["C", 0.6628, 0.1638, 0.5619], ["C", 0.8295, 0.4972, 0.5619], ["C", 0.9985, 0.8344, 0.563], ["C", 0.9971, 0.3328, 0.562], ["Si", 0.1671, 0.6677, 0.5228], ["Si", 0.3333, 0.0013, 0.523], ["Si", 0.1659, 0.1669, 0.5223], ["Si", 0.3335, 0.5001, 0.5223], ["Si", 0.5004, 0.8335, 0.5227], ["Si", 0.5, 0.3337, 0.5219], ["Si", 0.6681, 0.6676, 0.5223], ["Si", 0.8332, 0.0003, 0.5227], ["Si", 0.6659, 0.1658, 0.5225], ["Si", 0.8323, 0.4995, 0.5224], ["Si", 0.9994, 0.8334, 0.5229], ["Si", 0.9991, 0.3327, 0.5224], ["C", 0.1667, 0.5, 0.5093], ["C", 0.3333, 0.8333, 0.5093], ["C", 0.1667, 1.0, 0.5093], ["C", 0.3333, 0.3333, 0.5093], ["C", 0.5, 0.6667, 0.5093], ["C", 0.5, 0.1667, 0.5093], ["C", 0.6667, 0.5, 0.5093], ["C", 0.8333, 0.8333, 0.5093], ["C", 0.6667, 1.0, 0.5093], ["C", 0.8333, 0.3333, 0.5093], ["C", 0.0, 0.6667, 0.5093], ["C", 0.0, 0.1667, 0.5093], ["Si", 0.1667, 0.5, 0.4696], ["Si", 0.3333, 0.8333, 0.4696], ["Si", 0.1667, 1.0, 0.4696], ["Si", 0.3333, 0.3333, 0.4696], ["Si", 0.5, 0.6667, 0.4696], ["Si", 0.5, 0.1667, 0.4696], ["Si", 0.6667, 0.5, 0.4696], ["Si", 0.8333, 0.8333, 0.4696], ["Si", 0.6667, 1.0, 0.4696], ["Si", 0.8333, 0.3333, 0.4696], ["Si", 0.0, 0.6667, 0.4696], ["Si", 0.0, 0.1667, 0.4696], ["C", 0.1667, 0.6667, 0.4563], ["C", 0.3333, 0.0, 0.4563], ["C", 0.1667, 0.1667, 0.4563], ["C", 0.3333, 0.5, 0.4563], ["C", 0.5, 0.8333, 0.4563], ["C", 0.5, 0.3333, 0.4563], ["C", 0.6667, 0.6667, 0.4563], ["C", 0.8333, 0.0, 0.4563], ["C", 0.6667, 0.1667, 0.4563], ["C", 0.8333, 0.5, 0.4563], ["C", 0.0, 0.8333, 0.4563], ["C", 0.0, 0.3333, 0.4563], ["Si", 0.1667, 0.6667, 0.4167], ["Si", 0.3333, 0.0, 0.4167], ["Si", 0.1667, 0.1667, 0.4167], ["Si", 0.3333, 0.5, 0.4167], ["Si", 0.5, 0.8333, 0.4167], ["Si", 0.5, 0.3333, 0.4167], ["Si", 0.6667, 0.6667, 0.4167], ["Si", 0.8333, 0.0, 0.4167], ["Si", 0.6667, 0.1667, 0.4167], ["Si", 0.8333, 0.5, 0.4167], ["Si", 0.0, 0.8333, 0.4167], ["Si", 0.0, 0.3333, 0.4167], ["C", 1.0, 0.5, 0.4036], ["C", 0.1667, 0.8333, 0.4036], ["C", 0.0, 0.0, 0.4036], ["C", 0.1667, 0.3333, 0.4036], ["C", 0.3333, 0.6667, 0.4036], ["C", 0.3333, 0.1667, 0.4036], ["C", 0.5, 0.5, 0.4036], ["C", 0.6667, 0.8333, 0.4036], ["C", 0.5, 1.0, 0.4036], ["C", 0.6667, 0.3333, 0.4036], ["C", 0.8333, 0.6667, 0.4036], ["C", 0.8333, 0.1667, 0.4036], ["Si", 1.0, 0.5, 0.3638], ["Si", 0.1667, 0.8333, 0.3638], ["Si", 0.0, 0.0, 0.3638], ["Si", 0.1667, 0.3333, 0.3638], ["Si", 0.3333, 0.6667, 0.3638], ["Si", 0.3333, 0.1667, 0.3638], ["Si", 0.5, 0.5, 0.3638], ["Si", 0.6667, 0.8333, 0.3638], ["Si", 0.5, 1.0, 0.3638], ["Si", 0.6667, 0.3333, 0.3638], ["Si", 0.8333, 0.6667, 0.3638], ["Si", 0.8333, 0.1667, 0.3638], ["C", 0.1667, 0.6667, 0.3506], ["C", 0.3333, 0.0, 0.3506], ["C", 0.1667, 0.1667, 0.3506], ["C", 0.3333, 0.5, 0.3506], ["C", 0.5, 0.8333, 0.3506], ["C", 0.5, 0.3333, 0.3506], ["C", 0.6667, 0.6667, 0.3506], ["C", 0.8333, 0.0, 0.3506], ["C", 0.6667, 0.1667, 0.3506], ["C", 0.8333, 0.5, 0.3506], ["C", 0.0, 0.8333, 0.3506], ["C", 0.0, 0.3333, 0.3506], ["H", 0.1667, 0.6667, 0.3281], ["H", 0.3333, 0.0, 0.3281], ["H", 0.1667, 0.1667, 0.3281], ["H", 0.3333, 0.5, 0.3281], ["H", 0.5, 0.8333, 0.3281], ["H", 0.5, 0.3333, 0.3281], ["H", 0.6667, 0.6667, 0.3281], ["H", 0.8333, 0.0, 0.3281], ["H", 0.6667, 0.1667, 0.3281], ["H", 0.8333, 0.5, 0.3281], ["H", 0.0, 0.8333, 0.3281], ["H", 0.0, 0.3333, 0.3281], ["Si", 0.9986, 0.5015, 0.9976], ["Si", 0.1674, 0.8418, 0.9983], ["Si", 0.9996, 0.0041, 0.0013], ["Si", 0.1567, 0.3289, 0.0006], ["Si", 0.3374, 0.6628, 0.9995], ["Si", 0.3299, 0.1765, 0.999], ["Si", 0.5097, 0.5026, 0.0006], ["Si", 0.6702, 0.8306, 0.001], ["Si", 0.4969, 0.9957, 0.0002], ["Si", 0.6623, 0.3271, 0.9981], ["Si", 0.838, 0.6718, 0.9987], ["Si", 0.827, 0.1629, 0.0007], ["C", 0.1686, 0.6698, 0.0107], ["C", 0.3331, 0.0056, 0.0119], ["C", 0.1646, 0.1689, 0.0143], ["C", 0.3335, 0.4952, 0.0124], ["C", 0.5006, 0.8307, 0.0132], ["C", 0.5014, 0.3334, 0.0131], ["C", 0.6718, 0.6676, 0.014], ["C", 0.8318, 0.0001, 0.0142], ["C", 0.662, 0.1637, 0.0133], ["C", 0.8313, 0.4993, 0.011], ["C", 0.0014, 0.8357, 0.0132], ["C", 0.9943, 0.3345, 0.0131], ["Si", 0.1668, 0.6673, 0.0518], ["Si", 0.3331, 0.0012, 0.0522], ["Si", 0.1667, 0.1672, 0.0533], ["Si", 0.3334, 0.499, 0.0525], ["Si", 0.5, 0.8328, 0.0528], ["Si", 0.5004, 0.333, 0.0527], ["Si", 0.668, 0.6667, 0.0532], ["Si", 0.833, 0.0001, 0.0533], ["Si", 0.6657, 0.1664, 0.0528], ["Si", 0.8328, 0.4997, 0.0518], ["Si", 0.0003, 0.8334, 0.0527], ["Si", 0.9988, 0.3339, 0.0527], ["C", 0.1667, 0.5, 0.066], ["C", 0.3333, 0.8333, 0.066], ["C", 0.1667, 1.0, 0.066], ["C", 0.3333, 0.3333, 0.066], ["C", 0.5, 0.6667, 0.066], ["C", 0.5, 0.1667, 0.066], ["C", 0.6667, 0.5, 0.066], ["C", 0.8333, 0.8333, 0.066], ["C", 0.6667, 1.0, 0.066], ["C", 0.8333, 0.3333, 0.066], ["C", 0.0, 0.6667, 0.066], ["C", 0.0, 0.1667, 0.066], ["Si", 0.1667, 0.5, 0.1057], ["Si", 0.3333, 0.8333, 0.1057], ["Si", 0.1667, 1.0, 0.1057], ["Si", 0.3333, 0.3333, 0.1057], ["Si", 0.5, 0.6667, 0.1057], ["Si", 0.5, 0.1667, 0.1057], ["Si", 0.6667, 0.5, 0.1057], ["Si", 0.8333, 0.8333, 0.1057], ["Si", 0.6667, 1.0, 0.1057], ["Si", 0.8333, 0.3333, 0.1057], ["Si", 0.0, 0.6667, 0.1057], ["Si", 0.0, 0.1667, 0.1057], ["C", 0.1667, 0.6667, 0.1189], ["C", 0.3333, 0.0, 0.1189], ["C", 0.1667, 0.1667, 0.1189], ["C", 0.3333, 0.5, 0.1189], ["C", 0.5, 0.8333, 0.1189], ["C", 0.5, 0.3333, 0.1189], ["C", 0.6667, 0.6667, 0.1189], ["C", 0.8333, 0.0, 0.1189], ["C", 0.6667, 0.1667, 0.1189], ["C", 0.8333, 0.5, 0.1189], ["C", 0.0, 0.8333, 0.1189], ["C", 0.0, 0.3333, 0.1189], ["Si", 0.1667, 0.6667, 0.1586], ["Si", 0.3333, 0.0, 0.1586], ["Si", 0.1667, 0.1667, 0.1586], ["Si", 0.3333, 0.5, 0.1586], ["Si", 0.5, 0.8333, 0.1586], ["Si", 0.5, 0.3333, 0.1586], ["Si", 0.6667, 0.6667, 0.1586], ["Si", 0.8333, 0.0, 0.1586], ["Si", 0.6667, 0.1667, 0.1586], ["Si", 0.8333, 0.5, 0.1586], ["Si", 0.0, 0.8333, 0.1586], ["Si", 0.0, 0.3333, 0.1586], ["C", 1.0, 0.5, 0.1717], ["C", 0.1667, 0.8333, 0.1717], ["C", 0.0, 0.0, 0.1717], ["C", 0.1667, 0.3333, 0.1717], ["C", 0.3333, 0.6667, 0.1717], ["C", 0.3333, 0.1667, 0.1717], ["C", 0.5, 0.5, 0.1717], ["C", 0.6667, 0.8333, 0.1717], ["C", 0.5, 1.0, 0.1717], ["C", 0.6667, 0.3333, 0.1717], ["C", 0.8333, 0.6667, 0.1717], ["C", 0.8333, 0.1667, 0.1717], ["Si", 1.0, 0.5, 0.2114], ["Si", 0.1667, 0.8333, 0.2114], ["Si", 0.0, 0.0, 0.2114], ["Si", 0.1667, 0.3333, 0.2114], ["Si", 0.3333, 0.6667, 0.2114], ["Si", 0.3333, 0.1667, 0.2114], ["Si", 0.5, 0.5, 0.2114], ["Si", 0.6667, 0.8333, 0.2114], ["Si", 0.5, 1.0, 0.2114], ["Si", 0.6667, 0.3333, 0.2114], ["Si", 0.8333, 0.6667, 0.2114], ["Si", 0.8333, 0.1667, 0.2114], ["C", 0.1667, 0.6667, 0.2247], ["C", 0.3333, 0.0, 0.2247], ["C", 0.1667, 0.1667, 0.2247], ["C", 0.3333, 0.5, 0.2247], ["C", 0.5, 0.8333, 0.2247], ["C", 0.5, 0.3333, 0.2247], ["C", 0.6667, 0.6667, 0.2247], ["C", 0.8333, 0.0, 0.2247], ["C", 0.6667, 0.1667, 0.2247], ["C", 0.8333, 0.5, 0.2247], ["C", 0.0, 0.8333, 0.2247], ["C", 0.0, 0.3333, 0.2247], ["H", 0.1667, 0.6667, 0.2471], ["H", 0.3333, 0.0, 0.2471], ["H", 0.1667, 0.1667, 0.2471], ["H", 0.3333, 0.5, 0.2471], ["H", 0.5, 0.8333, 0.2471], ["H", 0.5, 0.3333, 0.2471], ["H", 0.6667, 0.6667, 0.2471], ["H", 0.8333, 0.0, 0.2471], ["H", 0.6667, 0.1667, 0.2471], ["H", 0.8333, 0.5, 0.2471], ["H", 0.0, 0.8333, 0.2471], ["H", 0.0, 0.3333, 0.2471], ["O", 0.6586, 0.3714, 0.686], ["O", 0.6414, 0.9669, 0.8582], ["O", 0.1671, 0.8475, 0.611], ["La", 0.4739, 0.8039, 0.7461], ["O", 0.0979, 0.2739, 0.7052], ["O", 0.7025, 0.3595, 0.7536], ["O", 0.3741, 0.9639, 0.7375], ["La", 0.3393, 0.0585, 0.6396], ["O", 0.3326, 0.2109, 0.6089], ["Sr", 0.8877, 0.0288, 0.7126], ["O", 0.0375, 0.6173, 0.8328], ["O", 0.3238, 0.204, 0.9651], ["Sr", 0.1354, 0.8625, 0.7142], ["La", 0.9799, 0.1915, 0.6425], ["O", 0.4981, 0.1341, 0.8847], ["O", 0.9954, 0.403, 0.6603], ["O", 0.1329, 0.3207, 0.9664], ["O", 0.1681, 0.8582, 0.9635], ["O", 0.389, 0.6762, 0.8479], ["O", 0.8525, 0.688, 0.964], ["O", 0.0026, 0.0137, 0.6103], ["O", 0.9345, 0.9431, 0.8237], ["O", 0.164, 0.3431, 0.6094], ["O", 0.14, 0.982, 0.6687], ["La", 0.3349, 0.4308, 0.9403], ["Sr", 0.5726, 0.4383, 0.7889], ["O", 0.6802, 0.8216, 0.9669], ["O", 0.1567, 0.2492, 0.856], ["O", 0.9919, 0.4972, 0.6083], ["O", 0.5342, 0.5116, 0.9665], ["O", 0.9644, 0.0895, 0.7637], ["La", 0.5703, 0.8886, 0.6448], ["La", 0.8852, 0.8502, 0.7759], ["O", 0.8329, 0.7962, 0.8842], ["O", 0.3474, 0.7804, 0.7866], ["O", 0.4865, 0.9867, 0.6105], ["Sr", 0.7, 0.5005, 0.9346], ["La", 0.8888, 0.053, 0.8693], ["Sr", 0.1238, 0.4692, 0.8619], ["La", 0.9568, 0.302, 0.932], ["O", 0.2675, 0.9982, 0.8382], ["Sr", 0.4391, 0.1221, 0.9374], ["O", 0.5861, 0.0608, 0.7993], ["O", 0.4444, 0.8035, 0.909], ["La", 0.1009, 0.6187, 0.7849], ["O", 0.6755, 0.8305, 0.6099], ["O", 0.8089, 0.151, 0.9666], ["O", 0.3412, 0.6586, 0.61], ["La", 0.1526, 0.657, 0.6382], ["O", 0.098, 0.8394, 0.7791], ["O", 0.4916, 0.98, 0.9657], ["O", 0.0012, 0.0165, 0.9677], ["O", 0.0764, 0.3842, 0.7776], ["La", 0.8116, 0.5537, 0.7171], ["O", 0.9586, 0.6515, 0.6721], ["La", 0.3393, 0.0182, 0.7899], ["O", 0.6848, 0.0417, 0.7331], ["Sr", 0.5562, 0.6785, 0.8829], ["La", 0.9181, 0.8341, 0.6448], ["O", 0.881, 0.8005, 0.7267], ["O", 0.838, 0.6521, 0.6108], ["O", 0.0008, 0.5042, 0.9626], ["O", 0.8843, 0.211, 0.8209], ["O", 0.6214, 0.7126, 0.7808], ["La", 0.8032, 0.2051, 0.7738], ["La", 0.3618, 0.4697, 0.6367], ["La", 0.2114, 0.7004, 0.9359], ["O", 0.3308, 0.6358, 0.6661], ["La", 0.2114, 0.3276, 0.7487], ["La", 0.5532, 0.8296, 0.8161], ["La", 0.6525, 0.9514, 0.9368], ["La", 0.3751, 0.8877, 0.871], ["O", 0.4862, 0.0213, 0.6722], ["O", 0.4824, 0.4322, 0.9009], ["O", 0.038, 0.6058, 0.7322], ["La", 0.981, 0.8853, 0.933], ["O", 0.8956, 0.0545, 0.916], ["O", 0.5252, 0.517, 0.6078], ["O", 0.8054, 0.9703, 0.6644], ["O", 0.8802, 0.2792, 0.8819], ["O", 0.1747, 0.4866, 0.9117], ["La", 0.1364, 0.5074, 0.7003], ["La", 0.3858, 0.2531, 0.8646], ["O", 0.6389, 0.3107, 0.6084], ["O", 0.3252, 0.5692, 0.7335], ["La", 0.019, 0.8049, 0.8523], ["O", 0.6497, 0.3097, 0.9635], ["La", 0.0873, 0.1905, 0.8106], ["O", 0.8194, 0.1657, 0.6102], ["O", 0.3226, 0.2481, 0.7818], ["La", 0.5638, 0.153, 0.7128], ["O", 0.5717, 0.3424, 0.8333], ["La", 0.7022, 0.2214, 0.8488], ["O", 0.1555, 0.8281, 0.8959], ["O", 0.3476, 0.6487, 0.9652], ["La", 0.7897, 0.4254, 0.6428]]}, "structure_after_r2scan": {"lattice_angstrom": [[9.228, 5.328, 0.0], [-9.228, 5.328, 0.0], [0.0, 0.0, 47.638]], "sites_fractional": [["Si", 0.9972, 0.4986, 0.5745], ["Si", 0.1667, 0.8379, 0.5764], ["Si", 0.9995, 0.0029, 0.5755], ["Si", 0.1631, 0.3333, 0.5741], ["Si", 0.337, 0.6653, 0.5752], ["Si", 0.3318, 0.1778, 0.5754], ["Si", 0.5076, 0.5039, 0.5737], ["Si", 0.6711, 0.8331, 0.5751], ["Si", 0.4985, 0.9952, 0.5758], ["Si", 0.6572, 0.3254, 0.5752], ["Si", 0.8323, 0.6615, 0.5766], ["Si", 0.8279, 0.1662, 0.5754], ["C", 0.1682, 0.669, 0.5634], ["C", 0.3337, 0.0049, 0.5638], ["C", 0.1639, 0.1677, 0.5615], ["C", 0.3343, 0.4987, 0.5621], ["C", 0.5013, 0.8315, 0.5622], ["C", 0.4992, 0.3349, 0.561], ["C", 0.6718, 0.6687, 0.5615], ["C", 0.8337, 0.0024, 0.5622], ["C", 0.6621, 0.1626, 0.5619], ["C", 0.8289, 0.4951, 0.5625], ["C", 0.9986, 0.833, 0.5634], ["C", 0.9969, 0.3327, 0.5619], ["Si", 0.1672, 0.6675, 0.5229], ["Si", 0.3334, 0.0013, 0.5231], ["Si", 0.1661, 0.1667, 0.5222], ["Si", 0.3336, 0.4997, 0.5223], ["Si", 0.5004, 0.833, 0.5225], ["Si", 0.4999, 0.3334, 0.522], ["Si", 0.6682, 0.6672, 0.5223], ["Si", 0.8334, 0.0006, 0.5226], ["Si", 0.6658, 0.1656, 0.5224], ["Si", 0.8319, 0.4989, 0.5227], ["Si", 0.9994, 0.833, 0.523], ["Si", 0.999, 0.3327, 0.5223], ["C", 0.1667, 0.5, 0.5093], ["C", 0.3333, 0.8333, 0.5093], ["C", 0.1667, 1.0, 0.5093], ["C", 0.3333, 0.3333, 0.5093], ["C", 0.5, 0.6667, 0.5093], ["C", 0.5, 0.1667, 0.5093], ["C", 0.6667, 0.5, 0.5093], ["C", 0.8333, 0.8333, 0.5093], ["C", 0.6667, 1.0, 0.5093], ["C", 0.8333, 0.3333, 0.5093], ["C", 0.0, 0.6667, 0.5093], ["C", 0.0, 0.1667, 0.5093], ["Si", 0.1667, 0.5, 0.4696], ["Si", 0.3333, 0.8333, 0.4696], ["Si", 0.1667, 1.0, 0.4696], ["Si", 0.3333, 0.3333, 0.4696], ["Si", 0.5, 0.6667, 0.4696], ["Si", 0.5, 0.1667, 0.4696], ["Si", 0.6667, 0.5, 0.4696], ["Si", 0.8333, 0.8333, 0.4696], ["Si", 0.6667, 1.0, 0.4696], ["Si", 0.8333, 0.3333, 0.4696], ["Si", 0.0, 0.6667, 0.4696], ["Si", 0.0, 0.1667, 0.4696], ["C", 0.1667, 0.6667, 0.4563], ["C", 0.3333, 0.0, 0.4563], ["C", 0.1667, 0.1667, 0.4563], ["C", 0.3333, 0.5, 0.4563], ["C", 0.5, 0.8333, 0.4563], ["C", 0.5, 0.3333, 0.4563], ["C", 0.6667, 0.6667, 0.4563], ["C", 0.8333, 0.0, 0.4563], ["C", 0.6667, 0.1667, 0.4563], ["C", 0.8333, 0.5, 0.4563], ["C", 0.0, 0.8333, 0.4563], ["C", 0.0, 0.3333, 0.4563], ["Si", 0.1667, 0.6667, 0.4167], ["Si", 0.3333, 0.0, 0.4167], ["Si", 0.1667, 0.1667, 0.4167], ["Si", 0.3333, 0.5, 0.4167], ["Si", 0.5, 0.8333, 0.4167], ["Si", 0.5, 0.3333, 0.4167], ["Si", 0.6667, 0.6667, 0.4167], ["Si", 0.8333, 0.0, 0.4167], ["Si", 0.6667, 0.1667, 0.4167], ["Si", 0.8333, 0.5, 0.4167], ["Si", 0.0, 0.8333, 0.4167], ["Si", 0.0, 0.3333, 0.4167], ["C", 1.0, 0.5, 0.4036], ["C", 0.1667, 0.8333, 0.4036], ["C", 0.0, 0.0, 0.4036], ["C", 0.1667, 0.3333, 0.4036], ["C", 0.3333, 0.6667, 0.4036], ["C", 0.3333, 0.1667, 0.4036], ["C", 0.5, 0.5, 0.4036], ["C", 0.6667, 0.8333, 0.4036], ["C", 0.5, 1.0, 0.4036], ["C", 0.6667, 0.3333, 0.4036], ["C", 0.8333, 0.6667, 0.4036], ["C", 0.8333, 0.1667, 0.4036], ["Si", 1.0, 0.5, 0.3638], ["Si", 0.1667, 0.8333, 0.3638], ["Si", 0.0, 0.0, 0.3638], ["Si", 0.1667, 0.3333, 0.3638], ["Si", 0.3333, 0.6667, 0.3638], ["Si", 0.3333, 0.1667, 0.3638], ["Si", 0.5, 0.5, 0.3638], ["Si", 0.6667, 0.8333, 0.3638], ["Si", 0.5, 1.0, 0.3638], ["Si", 0.6667, 0.3333, 0.3638], ["Si", 0.8333, 0.6667, 0.3638], ["Si", 0.8333, 0.1667, 0.3638], ["C", 0.1667, 0.6667, 0.3506], ["C", 0.3333, 0.0, 0.3506], ["C", 0.1667, 0.1667, 0.3506], ["C", 0.3333, 0.5, 0.3506], ["C", 0.5, 0.8333, 0.3506], ["C", 0.5, 0.3333, 0.3506], ["C", 0.6667, 0.6667, 0.3506], ["C", 0.8333, 0.0, 0.3506], ["C", 0.6667, 0.1667, 0.3506], ["C", 0.8333, 0.5, 0.3506], ["C", 0.0, 0.8333, 0.3506], ["C", 0.0, 0.3333, 0.3506], ["H", 0.1667, 0.6667, 0.3281], ["H", 0.3333, 0.0, 0.3281], ["H", 0.1667, 0.1667, 0.3281], ["H", 0.3333, 0.5, 0.3281], ["H", 0.5, 0.8333, 0.3281], ["H", 0.5, 0.3333, 0.3281], ["H", 0.6667, 0.6667, 0.3281], ["H", 0.8333, 0.0, 0.3281], ["H", 0.6667, 0.1667, 0.3281], ["H", 0.8333, 0.5, 0.3281], ["H", 0.0, 0.8333, 0.3281], ["H", 0.0, 0.3333, 0.3281], ["Si", 0.9986, 0.5004, 0.9975], ["Si", 0.1682, 0.84, 0.9985], ["Si", 0.0001, 0.0033, 0.0017], ["Si", 0.1588, 0.3288, 0.0009], ["Si", 0.3382, 0.6617, 0.9998], ["Si", 0.3304, 0.1752, 0.9994], ["Si", 0.5105, 0.5019, 0.001], ["Si", 0.6701, 0.8302, 0.0011], ["Si", 0.4978, 0.9948, 0.0004], ["Si", 0.662, 0.3251, 0.9987], ["Si", 0.8376, 0.6707, 0.9993], ["Si", 0.8284, 0.1628, 0.0011], ["C", 0.1689, 0.6684, 0.0107], ["C", 0.3339, 0.0046, 0.0119], ["C", 0.1652, 0.1681, 0.0144], ["C", 0.3346, 0.4948, 0.0127], ["C", 0.5008, 0.83, 0.0133], ["C", 0.5016, 0.3325, 0.0134], ["C", 0.6718, 0.6675, 0.0142], ["C", 0.8323, 0.9994, 0.0142], ["C", 0.6629, 0.1626, 0.0135], ["C", 0.8316, 0.4983, 0.0111], ["C", 0.0021, 0.835, 0.0132], ["C", 0.9957, 0.3341, 0.013], ["Si", 0.1668, 0.667, 0.0518], ["Si", 0.3333, 0.0012, 0.0522], ["Si", 0.1668, 0.1671, 0.0533], ["Si", 0.3336, 0.4986, 0.0527], ["Si", 0.5002, 0.8327, 0.0528], ["Si", 0.5003, 0.3328, 0.0528], ["Si", 0.6679, 0.6668, 0.0532], ["Si", 0.8329, 0.9998, 0.0533], ["Si", 0.6657, 0.166, 0.0529], ["Si", 0.8328, 0.4994, 0.0519], ["Si", 0.0004, 0.8333, 0.0527], ["Si", 0.9989, 0.3337, 0.0527], ["C", 0.1667, 0.5, 0.066], ["C", 0.3333, 0.8333, 0.066], ["C", 0.1667, 1.0, 0.066], ["C", 0.3333, 0.3333, 0.066], ["C", 0.5, 0.6667, 0.066], ["C", 0.5, 0.1667, 0.066], ["C", 0.6667, 0.5, 0.066], ["C", 0.8333, 0.8333, 0.066], ["C", 0.6667, 1.0, 0.066], ["C", 0.8333, 0.3333, 0.066], ["C", 0.0, 0.6667, 0.066], ["C", 0.0, 0.1667, 0.066], ["Si", 0.1667, 0.5, 0.1057], ["Si", 0.3333, 0.8333, 0.1057], ["Si", 0.1667, 1.0, 0.1057], ["Si", 0.3333, 0.3333, 0.1057], ["Si", 0.5, 0.6667, 0.1057], ["Si", 0.5, 0.1667, 0.1057], ["Si", 0.6667, 0.5, 0.1057], ["Si", 0.8333, 0.8333, 0.1057], ["Si", 0.6667, 1.0, 0.1057], ["Si", 0.8333, 0.3333, 0.1057], ["Si", 0.0, 0.6667, 0.1057], ["Si", 0.0, 0.1667, 0.1057], ["C", 0.1667, 0.6667, 0.1189], ["C", 0.3333, 0.0, 0.1189], ["C", 0.1667, 0.1667, 0.1189], ["C", 0.3333, 0.5, 0.1189], ["C", 0.5, 0.8333, 0.1189], ["C", 0.5, 0.3333, 0.1189], ["C", 0.6667, 0.6667, 0.1189], ["C", 0.8333, 0.0, 0.1189], ["C", 0.6667, 0.1667, 0.1189], ["C", 0.8333, 0.5, 0.1189], ["C", 0.0, 0.8333, 0.1189], ["C", 0.0, 0.3333, 0.1189], ["Si", 0.1667, 0.6667, 0.1586], ["Si", 0.3333, 0.0, 0.1586], ["Si", 0.1667, 0.1667, 0.1586], ["Si", 0.3333, 0.5, 0.1586], ["Si", 0.5, 0.8333, 0.1586], ["Si", 0.5, 0.3333, 0.1586], ["Si", 0.6667, 0.6667, 0.1586], ["Si", 0.8333, 0.0, 0.1586], ["Si", 0.6667, 0.1667, 0.1586], ["Si", 0.8333, 0.5, 0.1586], ["Si", 0.0, 0.8333, 0.1586], ["Si", 0.0, 0.3333, 0.1586], ["C", 1.0, 0.5, 0.1717], ["C", 0.1667, 0.8333, 0.1717], ["C", 0.0, 0.0, 0.1717], ["C", 0.1667, 0.3333, 0.1717], ["C", 0.3333, 0.6667, 0.1717], ["C", 0.3333, 0.1667, 0.1717], ["C", 0.5, 0.5, 0.1717], ["C", 0.6667, 0.8333, 0.1717], ["C", 0.5, 1.0, 0.1717], ["C", 0.6667, 0.3333, 0.1717], ["C", 0.8333, 0.6667, 0.1717], ["C", 0.8333, 0.1667, 0.1717], ["Si", 1.0, 0.5, 0.2114], ["Si", 0.1667, 0.8333, 0.2114], ["Si", 0.0, 0.0, 0.2114], ["Si", 0.1667, 0.3333, 0.2114], ["Si", 0.3333, 0.6667, 0.2114], ["Si", 0.3333, 0.1667, 0.2114], ["Si", 0.5, 0.5, 0.2114], ["Si", 0.6667, 0.8333, 0.2114], ["Si", 0.5, 1.0, 0.2114], ["Si", 0.6667, 0.3333, 0.2114], ["Si", 0.8333, 0.6667, 0.2114], ["Si", 0.8333, 0.1667, 0.2114], ["C", 0.1667, 0.6667, 0.2247], ["C", 0.3333, 0.0, 0.2247], ["C", 0.1667, 0.1667, 0.2247], ["C", 0.3333, 0.5, 0.2247], ["C", 0.5, 0.8333, 0.2247], ["C", 0.5, 0.3333, 0.2247], ["C", 0.6667, 0.6667, 0.2247], ["C", 0.8333, 0.0, 0.2247], ["C", 0.6667, 0.1667, 0.2247], ["C", 0.8333, 0.5, 0.2247], ["C", 0.0, 0.8333, 0.2247], ["C", 0.0, 0.3333, 0.2247], ["H", 0.1667, 0.6667, 0.2471], ["H", 0.3333, 0.0, 0.2471], ["H", 0.1667, 0.1667, 0.2471], ["H", 0.3333, 0.5, 0.2471], ["H", 0.5, 0.8333, 0.2471], ["H", 0.5, 0.3333, 0.2471], ["H", 0.6667, 0.6667, 0.2471], ["H", 0.8333, 0.0, 0.2471], ["H", 0.6667, 0.1667, 0.2471], ["H", 0.8333, 0.5, 0.2471], ["H", 0.0, 0.8333, 0.2471], ["H", 0.0, 0.3333, 0.2471], ["O", 0.6716, 0.3643, 0.687], ["O", 0.6604, 0.9604, 0.8592], ["O", 0.1693, 0.8465, 0.6116], ["La", 0.4966, 0.7896, 0.7457], ["O", 0.1162, 0.2585, 0.7063], ["O", 0.7355, 0.3554, 0.7544], ["O", 0.3995, 0.9613, 0.7381], ["La", 0.372, 0.0669, 0.6381], ["O", 0.3287, 0.2066, 0.6095], ["Sr", 0.905, 0.0147, 0.7121], ["O", 0.05, 0.6065, 0.8309], ["O", 0.3249, 0.2019, 0.9653], ["Sr", 0.1604, 0.8572, 0.7151], ["La", 0.9733, 0.1791, 0.6408], ["O", 0.5153, 0.1305, 0.8852], ["O", 0.006, 0.3956, 0.6618], ["O", 0.1392, 0.3231, 0.9665], ["O", 0.1701, 0.855, 0.9635], ["O", 0.4109, 0.6706, 0.8481], ["O", 0.8525, 0.6862, 0.9646], ["O", 0.0043, 0.0145, 0.61], ["O", 0.952, 0.9316, 0.8238], ["O", 0.158, 0.3378, 0.609], ["O", 0.1738, 0.9641, 0.6689], ["La", 0.341, 0.4277, 0.9407], ["Sr", 0.5946, 0.4269, 0.7882], ["O", 0.6792, 0.8217, 0.9668], ["O", 0.1738, 0.2369, 0.8569], ["O", 0.9959, 0.4977, 0.6089], ["O", 0.5377, 0.5105, 0.9668], ["O", 0.9865, 0.0776, 0.7645], ["La", 0.5748, 0.8687, 0.6443], ["La", 0.9052, 0.8398, 0.7756], ["O", 0.8534, 0.7945, 0.8841], ["O", 0.3742, 0.7729, 0.7866], ["O", 0.4899, 0.9758, 0.6104], ["Sr", 0.707, 0.4948, 0.9357], ["La", 0.907, 0.0476, 0.87], ["Sr", 0.1381, 0.4597, 0.8617], ["La", 0.9652, 0.3008, 0.9325], ["O", 0.2854, 0.9914, 0.8377], ["Sr", 0.4376, 0.118, 0.9377], ["O", 0.6088, 0.0604, 0.8015], ["O", 0.453, 0.7977, 0.9091], ["La", 0.1258, 0.6114, 0.7844], ["O", 0.6827, 0.8315, 0.6091], ["O", 0.8126, 0.1529, 0.9668], ["O", 0.3444, 0.6562, 0.6101], ["La", 0.1628, 0.6567, 0.6383], ["O", 0.1204, 0.8315, 0.778], ["O", 0.4918, 0.977, 0.9658], ["O", 0.0032, 0.016, 0.968], ["O", 0.0998, 0.3754, 0.7773], ["La", 0.8357, 0.5483, 0.7155], ["O", 0.9573, 0.6397, 0.6709], ["La", 0.3626, 0.0101, 0.7893], ["O", 0.7079, 0.0306, 0.7346], ["Sr", 0.5729, 0.6775, 0.8844], ["La", 0.9461, 0.8339, 0.6435], ["O", 0.9025, 0.7913, 0.7272], ["O", 0.8375, 0.6483, 0.6112], ["O", 0.0006, 0.5024, 0.9623], ["O", 0.91, 0.2041, 0.8217], ["O", 0.643, 0.711, 0.7805], ["La", 0.8268, 0.1978, 0.7744], ["La", 0.3574, 0.455, 0.6353], ["La", 0.2189, 0.6983, 0.9361], ["O", 0.3437, 0.6359, 0.6669], ["La", 0.2322, 0.314, 0.7486], ["La", 0.5752, 0.8226, 0.8167], ["La", 0.6585, 0.9563, 0.9373], ["La", 0.3939, 0.8852, 0.8709], ["O", 0.5242, 0.0274, 0.6711], ["O", 0.4937, 0.4268, 0.9013], ["O", 0.0672, 0.6009, 0.731], ["La", 0.9853, 0.8812, 0.9347], ["O", 0.9043, 0.0528, 0.9163], ["O", 0.5269, 0.5158, 0.608], ["O", 0.8175, 0.9528, 0.6646], ["O", 0.894, 0.279, 0.8818], ["O", 0.1827, 0.4839, 0.9117], ["La", 0.1579, 0.493, 0.7001], ["La", 0.4091, 0.2531, 0.8645], ["O", 0.6313, 0.3028, 0.6091], ["O", 0.3551, 0.5538, 0.733], ["La", 0.0369, 0.7961, 0.8525], ["O", 0.6471, 0.3036, 0.9643], ["La", 0.1088, 0.1761, 0.8112], ["O", 0.8188, 0.1699, 0.6101], ["O", 0.3454, 0.2357, 0.7821], ["La", 0.5894, 0.1432, 0.7124], ["O", 0.5963, 0.345, 0.8336], ["La", 0.7205, 0.216, 0.8485], ["O", 0.1724, 0.8237, 0.895], ["O", 0.3496, 0.6458, 0.9656], ["La", 0.7964, 0.4171, 0.6417]]}, "definitions": "The barrier for holes is the channel's valence edge less the insulator's, and that for electrons is the insulator's conduction edge less the channel's. By our own rule, the glass's valence edge passes over one filled level for every 20 anions, which in oxides usually puts it 0.2 to 0.7 eV under the highest, and with nitrogen can put it further. Its conduction edge passes over up to as many empty levels that are spread over fewer than ten atoms.", "notes_on_the_results": {"caveats": ["Half or more of this design's stacks partly crystallised, so its mean barriers aren't those of a wholly amorphous insulator."]}, "run_times": ["r²SCAN and HSE06 on the channel's crystal (8 atoms): 8 s on 16 vCPUs (Intel Xeon).", "melt, quench and vibrations of the glass with PET-MAD, 6 runs (96 atoms): 636 to 1,810 s each on 4 vCPUs (AMD EPYC, Intel Xeon).", "r²SCAN relaxation of the glass in the DFT code, 6 runs (96 atoms): 175 to 1,143 s each on 16 vCPUs (Intel Xeon).", "levels of the glass in the DFT code, once with HSE06 and twice with dielectric-dependent PBE0, 6 runs (96 atoms): 514 to 843 s each on 16 vCPUs (Intel Xeon).", "melt and quench of the insulator on the channel with PET-MAD, 10 runs (264 atoms): 719 to 1,829 s each on 16 vCPUs (AMD EPYC, Intel Xeon).", "r²SCAN relaxation of the stack in the DFT code, 10 runs (360 atoms): 271 to 690 s each on 16 vCPUs (AMD EPYC, Intel Xeon)."]}